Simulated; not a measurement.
{"formula": "Sr3CaSb2", "space_group": "Ibam", "property": "band gap", "method": {"name": "HSE06, without phonons or spin–orbit coupling", "program": "dft", "known_error": "In our tests HSE06 closed several narrow gaps, of up to 0.3 eV, and an optical one of 0.75 eV. A zero can also be false where the real crystal has a lower symmetry."}, "caution": "The crystal's structure or ground state is in some doubt; see the notes after the results.", "values": {"band_gap_eV": 0.0, "sizes_of_the_largest_moments_within_atomic_spheres_μB": {"Ca": 0.25, "Sr": 0.21}}, "structure": {"cell": {"a": 6.899, "b": 17.82, "c": 6.884}, "sites": [["Sr", "4a", 0, 0, 0.25], ["Sr", "8j", 0.2465, 0.3224, 0], ["Ca", "4b", 0.5, 0, 0.25], ["Sb", "8j", 0.2447, 0.6324, 0]], "relaxed_in": "r²SCAN+rVV10", "starting_structure": "a calculated one from the Alexandria database"}, "ground_state": {"method": "r²SCAN+rVV10", "program": "dft", "energy_above_hull_meV_per_atom": 74, "band_gap_eV": 0.0, "band_gap_with_spin_orbit_eV": 0.0, "magnetic_order": "ferromagnetic", "kind_of_order_is_decided_in_this_method": false}, "notes_on_the_results": {"notes": ["The valence and conduction bands overlap, by at least 0.22 eV.", "It isn't counted as a half-metal in HSE06: the minority spin has a gap of 1.59 eV, but the Fermi level lies at or beyond its upper edge.", "The remaining notes are on the crystal's structure and ground state.", "Another structure of this formula, one from Alexandria in space group Immm, lies 48 meV per atom below the crystal.", "The magnetic order is undecided, since the lowest states are too close to rank with confidence. DFT often gives a metal weak moments that the real one lacks, so this one's may not be real."]}, "run_times": {"this_property": ["HSE06 single point with band energies (12 atoms, 32 k-points, bands at 3 k-points, spin-polarised): 83 s on 16 vCPUs (Intel Xeon)."]}}